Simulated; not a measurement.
{"material": "R-3m PtCoO₂(01-12) on P-3m1 Ta₂C(01-11)", "family": "joints between two conductors", "design": {"substrate": "Ta2C", "film": "PtCoO2", "fit": 1}, "method": "One abrupt interface between two stoichiometric slabs in vacuum, at 0 K, with the film strained to the substrate. Indices are on the axes of each space group's standard setting. Each crystal was relaxed beforehand in r²SCAN+rVV10 in VASP. The learned potential PET-MAD ranked its faces and endings, and with D3 chose the arrangement, and but for magnetic metals and some other magnets set the film's thinning and inner displacements and each slab's far face, which DFT holds as they are. r²SCAN+rVV10 in our DFT code (PAW, 480 eV, dipole correction) relaxed up to 6 Å on each side of the interface, and the same atoms of each slab alone, for up to three pairs of endings. The values are those of the pair with the highest work of separation less the cost of its two cuts, which is the potential's less what the bare slabs gain in DFT.", "check_against_measurements": {"summary": "The works were compared with published values for 30 pairs. The 6 pairs of solid elements, whose values rest on estimated surface energies, were 0.27 J/m² off (root mean square), but the 24 of a metal on a carbide, nitride or boride, mostly measured as liquid drops and then raised by 28% (the median by which the solid metals' calculated surface energies exceed their liquids' measured surface tensions), were 1.3 J/m² too high on average, and their differences hardly beat predicting none (1.15 against 1.26 J/m²). The work functions of 41 faces, nearly all of elements, were 0.31 eV off, and 0.11 eV too low on average. Works between other compounds, and the distance, are unchecked. About a fifth of the library was added after this comparison: most of its magnets, ordered alloys and semimetals, every crystal of over 24 atoms, and those with Pr, Nd or a noble gas.", "properties": {"work of separation": {"bar": "missed, with an error in a change of 1.18 J/m², against a bar of 0.45 and 1.44 for predicting no change", "least_change_taken_as_resolved": "1.45 J/m²"}, "contact potential": {"bar": "missed, with an error in a change of 0.41 eV, against a bar of 0.30 and 0.82 for predicting no change", "least_change_taken_as_resolved": "0.45 eV"}}}, "warnings": ["Nothing tests how far the two crystals would react in time, or whether this interface could be grown. Other faces, endings or oxygen contents can give very different values."], "substrate": {"formula": "Ta2C", "space_group": "P-3m1", "lattice_lengths_A": [3.103, 3.103, 4.935], "face": "(01-11)", "cells_in_the_ending": 1, "outer_planes_before_relaxing": "TaC, Ta at 0.4 Å, TaC at 2.5 Å, Ta at 2.7 Å", "on_the_relaxed_bare_face": "each element's outermost atom lies at a depth of 0.0 Å for C and 0.1 Å for Ta", "bare_work_function_eV": 4.56}, "film": {"formula": "PtCoO2", "space_group": "R-3m", "lattice_lengths_A": [2.815, 2.815, 17.819], "face": "(01-12)", "cells_in_the_ending": 1, "outer_planes_before_relaxing": "O, PtCo at 0.5 Å, O at 1.1 Å, O at 2.4 Å", "on_the_relaxed_bare_face": "each element's outermost atom lies at a depth of 0.0 Å for O, 0.5 Å for Co and 0.5 Å for Pt", "note": "The lattice lengths are the unstrained crystal's, and the bare levels the strained film's.", "bare_work_function_eV": 4.98}, "fit": "4 cells of PtCoO₂(01-12) on 4 of Ta₂C(01-11), with [01-1-1] along [2-1-10], in 69.7 Å² and 140 atoms; the film is strained by +0.8% and −0.2% in the plane and −0.1% along its normal", "values": {"work_of_separation_J_per_m2": 3.19, "shortest_distance_across_A": 2.0, "contact_potential_eV": 0.42}, "standard_errors": {}, "definitions": {"work_of_separation_J_per_m2": "The energy to part the interface into two relaxed slabs, with the film still strained.", "shortest_distance_across_A": "The shortest distance between an atom of the substrate and one of the film.", "contact_potential_eV": "The film's work function less the substrate's, on the bare faces that join."}, "search": ["the learned potential PET-MAD, with D3's dispersion, relaxed 32 placings, and has a work of separation of 3.59 J/m² for this one", "Ta₂C ends, before relaxing and in one cell of its face, in TaC, Ta at 0.4 Å, TaC at 2.5 Å, Ta at 2.7 Å", "PtCoO₂ ends, before relaxing and in one cell of its face, in O, PtCo at 0.5 Å, O at 1.1 Å, O at 2.4 Å"], "other_endings": [], "bonding": "shortest distance across 2.00 Å (O–Ta, the film's atom first); contacts within 1.17 times their covalent radii and 0.7 Å of both atoms' shortest: O–Ta 7.2 per nm² at 2.00–2.72 Å, Co–C 1.4 per nm² at 2.30 Å, Pt–Ta 7.2 per nm² at 2.52–3.12 Å, Co–Ta 4.3 per nm² at 2.64–3.16 Å", "structure": {"cell_A": [[-6.205, 0.0, 0.0], [0.0, -11.238, 0.0], [0.0, 0.0, 35.84]], "symbols": "Ta C Ta Ta C Ta Ta C Ta Ta C Ta Ta C Ta Ta C Ta Ta C Ta Ta C Ta Ta C Ta Ta C Ta Ta C Ta Ta C Ta Ta C Ta Ta C Ta Ta C Ta Ta C Ta Ta C Ta Ta C Ta Ta C Ta Ta C Ta O Co Pt O O Co Pt O O Co Pt O O Co Pt O O Co Pt O O Co Pt O O Co Pt O O Co Pt O O Co Pt O O Co Pt O O Co Pt O O Co Pt O O Co Pt O O Co Pt O O Co Pt O O Co Pt O O Co Pt O O Co Pt O O Co Pt O O Co Pt O", "substrate_atoms": 60, "positions_from_the_learned_potential_A": [[-1.55, -4.56, 7.06], [-1.55, -0.39, 7.02], [-3.1, -1.88, 7.32], [-1.55, -0.24, 9.32], [-3.1, -1.76, 9.44], [-1.55, -3.29, 9.61], [-3.1, -1.52, 11.62], [-1.55, -3.05, 11.81], [-3.1, -4.58, 12.0], [-1.55, -2.83, 14.0], [-3.12, -4.35, 14.17], [-3.08, -0.26, 14.32], [-3.15, -4.22, 16.34], [-4.69, -5.69, 16.57], [-1.54, -1.52, 16.7], [-6.2, -10.18, 7.06], [-6.2, -6.01, 7.02], [-1.55, -7.5, 7.32], [-6.21, -5.86, 9.32], [-1.55, -7.38, 9.44], [-0.0, -8.91, 9.61], [-1.55, -7.14, 11.62], [0.0, -8.67, 11.81], [-1.55, -10.2, 12.0], [-6.2, -8.46, 14.0], [-1.53, -9.98, 14.19], [-1.57, -5.89, 14.28], [-1.52, -9.82, 16.44], [-3.08, -0.06, 16.49], [-0.05, -7.11, 16.64], [-4.65, -4.56, 7.06], [-4.65, -0.39, 7.02], [-0.0, -1.88, 7.32], [-4.65, -0.24, 9.32], [-0.0, -1.76, 9.44], [-4.66, -3.29, 9.61], [-6.21, -1.52, 11.62], [-4.65, -3.05, 11.81], [-0.0, -4.58, 12.0], [-4.66, -2.82, 14.01], [-0.01, -4.35, 14.19], [-6.19, -0.27, 14.35], [-0.05, -4.19, 16.43], [-1.63, -5.71, 16.37], [-4.59, -1.54, 16.73], [-3.1, -10.18, 7.06], [-3.1, -6.01, 7.02], [-4.65, -7.5, 7.32], [-3.1, -5.86, 9.32], [-4.65, -7.38, 9.44], [-3.1, -8.91, 9.61], [-4.65, -7.14, 11.62], [-3.1, -8.67, 11.81], [-4.65, -10.2, 12.0], [-3.09, -8.45, 14.0], [-4.64, -9.97, 14.21], [-4.69, -5.87, 14.31], [-4.6, -9.79, 16.37], [-6.11, -0.08, 16.54], [-3.16, -7.16, 16.66], [-2.02, -1.33, 28.82], [-3.11, -11.16, 28.33], [-0.14, -1.33, 28.28], [-4.36, -1.33, 27.88], [-2.73, -11.16, 26.52], [-3.89, -1.33, 26.03], [-0.78, -11.16, 25.98], [-5.04, -11.16, 25.5], [-3.38, -1.33, 24.2], [-4.54, -11.16, 23.68], [-1.44, -1.33, 23.68], [-5.7, -1.33, 23.16], [-4.06, -11.17, 21.84], [-5.24, -1.34, 21.33], [-2.13, -11.16, 21.34], [-0.19, -11.16, 20.8], [-4.79, -1.34, 19.46], [-5.94, -11.17, 18.91], [-2.85, -1.38, 19.08], [-0.92, -1.38, 18.61], [-2.02, -4.14, 28.82], [-3.11, -2.74, 28.33], [-0.14, -4.13, 28.28], [-4.36, -4.14, 27.88], [-2.73, -2.74, 26.52], [-3.89, -4.14, 26.03], [-0.78, -2.73, 25.98], [-5.04, -2.74, 25.5], [-3.38, -4.14, 24.2], [-4.54, -2.74, 23.68], [-1.44, -4.14, 23.68], [-5.69, -4.14, 23.15], [-4.06, -2.73, 21.86], [-5.2, -4.14, 21.33], [-2.1, -2.74, 21.4], [-0.18, -2.76, 20.85], [-4.69, -4.14, 19.46], [-5.88, -2.77, 18.9], [-2.74, -4.15, 18.98], [-0.77, -4.18, 18.42], [-2.02, -6.95, 28.82], [-3.11, -5.54, 28.33], [-0.14, -6.94, 28.28], [-4.36, -6.95, 27.88], [-2.73, -5.54, 26.52], [-3.89, -6.95, 26.03], [-0.78, -5.54, 25.98], [-5.04, -5.54, 25.5], [-3.38, -6.95, 24.2], [-4.54, -5.55, 23.68], [-1.44, -6.95, 23.68], [-5.7, -6.95, 23.17], [-4.03, -5.54, 21.86], [-5.21, -6.96, 21.35], [-2.08, -5.53, 21.39], [-0.14, -5.54, 20.83], [-4.69, -6.98, 19.53], [-5.84, -5.56, 18.97], [-2.73, -6.93, 19.14], [-0.78, -6.98, 18.55], [-2.02, -9.76, 28.82], [-3.11, -8.35, 28.33], [-0.14, -9.75, 28.28], [-4.36, -9.76, 27.88], [-2.73, -8.35, 26.52], [-3.89, -9.76, 26.03], [-0.78, -8.35, 25.98], [-5.04, -8.35, 25.5], [-3.38, -9.76, 24.2], [-4.54, -8.36, 23.68], [-1.44, -9.76, 23.68], [-5.7, -9.76, 23.16], [-4.06, -8.37, 21.86], [-5.23, -9.77, 21.33], [-2.1, -8.38, 21.4], [-0.17, -8.36, 20.86], [-4.76, -9.8, 19.45], [-5.85, -8.39, 18.94], [-2.84, -9.71, 18.94], [-0.89, -9.73, 18.43]], "relaxed_positions_A": [[-1.55, -4.56, 7.06], [-1.55, -0.39, 7.02], [-3.1, -1.88, 7.32], [-1.55, -0.24, 9.32], [-3.1, -1.76, 9.44], [-1.55, -3.29, 9.61], [-3.1, -1.52, 11.62], [-1.55, -3.05, 11.81], [-3.1, -4.58, 12.0], [-1.56, -2.82, 13.99], [-3.12, -4.35, 14.15], [-3.08, -0.26, 14.32], [-3.15, -4.22, 16.29], [-4.69, -5.65, 16.62], [-1.56, -1.51, 16.75], [-6.2, -10.18, 7.06], [-6.2, -6.01, 7.02], [-1.55, -7.5, 7.32], [-6.21, -5.86, 9.32], [-1.55, -7.38, 9.44], [-0.0, -8.91, 9.61], [-1.55, -7.14, 11.62], [0.0, -8.67, 11.81], [-1.55, -10.2, 12.0], [-6.2, -8.45, 13.99], [-1.54, -9.97, 14.18], [-1.57, -5.89, 14.27], [-1.52, -9.79, 16.41], [-3.08, -0.04, 16.5], [-0.08, -7.11, 16.63], [-4.65, -4.56, 7.06], [-4.65, -0.39, 7.02], [-0.0, -1.88, 7.32], [-4.65, -0.24, 9.32], [-0.0, -1.76, 9.44], [-4.66, -3.29, 9.61], [-6.21, -1.52, 11.62], [-4.65, -3.05, 11.81], [0.0, -4.58, 12.0], [-4.67, -2.81, 14.01], [-0.02, -4.34, 14.19], [-6.2, -0.27, 14.37], [-0.05, -4.17, 16.44], [-1.63, -5.68, 16.38], [-4.57, -1.55, 16.75], [-3.1, -10.18, 7.06], [-3.1, -6.01, 7.02], [-4.65, -7.5, 7.32], [-3.1, -5.86, 9.32], [-4.65, -7.38, 9.44], [-3.1, -8.91, 9.61], [-4.65, -7.14, 11.62], [-3.1, -8.67, 11.81], [-4.65, -10.2, 12.0], [-3.09, -8.44, 13.99], [-4.64, -9.98, 14.21], [-4.69, -5.87, 14.31], [-4.6, -9.78, 16.37], [-6.11, -0.07, 16.6], [-3.16, -7.15, 16.71], [-2.01, -1.31, 28.84], [-3.1, -11.14, 28.34], [-0.12, -1.3, 28.3], [-4.35, -1.31, 27.9], [-2.72, -11.14, 26.53], [-3.87, -1.31, 26.04], [-0.77, -11.14, 26.0], [-5.03, -11.14, 25.51], [-3.37, -1.31, 24.21], [-4.53, -11.14, 23.7], [-1.43, -1.31, 23.7], [-5.7, -1.31, 23.17], [-4.06, -11.14, 21.85], [-5.24, -1.31, 21.33], [-2.12, -11.13, 21.34], [-0.19, -11.13, 20.79], [-4.8, -1.31, 19.46], [-5.96, -11.14, 18.88], [-2.86, -1.37, 19.1], [-0.92, -1.37, 18.64], [-2.01, -4.12, 28.84], [-3.1, -2.71, 28.34], [-0.12, -4.11, 28.3], [-4.35, -4.12, 27.9], [-2.72, -2.71, 26.53], [-3.87, -4.12, 26.04], [-0.77, -2.71, 26.0], [-5.03, -2.71, 25.51], [-3.37, -4.12, 24.21], [-4.53, -2.71, 23.7], [-1.43, -4.12, 23.7], [-5.69, -4.12, 23.17], [-4.04, -2.7, 21.87], [-5.19, -4.11, 21.33], [-2.09, -2.71, 21.42], [-0.17, -2.73, 20.85], [-4.67, -4.11, 19.47], [-5.87, -2.75, 18.88], [-2.72, -4.12, 18.99], [-0.76, -4.15, 18.41], [-2.01, -6.93, 28.84], [-3.1, -5.52, 28.34], [-0.12, -6.92, 28.3], [-4.35, -6.93, 27.9], [-2.72, -5.52, 26.53], [-3.87, -6.93, 26.04], [-0.77, -5.52, 26.0], [-5.03, -5.52, 25.51], [-3.37, -6.93, 24.21], [-4.53, -5.52, 23.7], [-1.43, -6.93, 23.7], [-5.69, -6.93, 23.18], [-4.02, -5.52, 21.88], [-5.2, -6.93, 21.35], [-2.06, -5.5, 21.4], [-0.14, -5.51, 20.83], [-4.67, -6.95, 19.55], [-5.8, -5.55, 18.93], [-2.71, -6.9, 19.18], [-0.77, -6.96, 18.55], [-2.01, -9.74, 28.84], [-3.1, -8.33, 28.34], [-0.12, -9.73, 28.3], [-4.35, -9.74, 27.9], [-2.72, -8.33, 26.53], [-3.87, -9.74, 26.04], [-0.77, -8.33, 26.0], [-5.03, -8.33, 25.51], [-3.37, -9.74, 24.21], [-4.53, -8.33, 23.7], [-1.43, -9.74, 23.7], [-5.69, -9.74, 23.17], [-4.04, -8.35, 21.88], [-5.22, -9.74, 21.32], [-2.08, -8.36, 21.41], [-0.16, -8.34, 20.85], [-4.76, -9.78, 19.45], [-5.83, -8.36, 18.91], [-2.83, -9.66, 18.94], [-0.9, -9.68, 18.42]], "largest_force_eV_per_A": 0.076}, "run_times": ["structure search with the learned potential PET-MAD and D3 (140 atoms): 259 s on 16 vCPUs (AMD EPYC).", "r²SCAN+rVV10 relaxation of a slab in our DFT code, 3 runs (60 to 140 atoms): 55 to 498 s each on 16 vCPUs (AMD EPYC, Intel Xeon).", "r²SCAN+rVV10 single point of a slab in our DFT code, 3 runs (60 to 140 atoms): 29 to 451 s each on 16 vCPUs (AMD EPYC, Intel Xeon)."]}